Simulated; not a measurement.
{"formula": "Li2Pt(IO3)6", "space_group": "P3", "property": "point defect", "of": {"defect": "Zn on Li's site", "site": ["Li", "1a", 0, 0, 0]}, "method": {"name": "r²SCAN supercell at one k-point, searched from several starting structures in PBEsol, corrected for its size, and set against HSE06's band edges", "program": "VASP 6.6.1, with our DFT code for the band edges and the permittivity, and pydefect 0.10.1 for the correction"}, "notes": ["Charges from +1 to −1 were calculated, in a supercell of 81 atoms whose images lie 10.7 Å apart. There, at one mean-value k-point, away from Γ, VASP relaxed twelve defect structures with PBEsol, and then, with r²SCAN, the best at each charge that the defect held. A relaxation stops, often at its first step in the second functional, once it is predicted to gain under 4 meV more in the first or 8 meV in the second, and that gain is counted. One that runs out of steps may have up to 50 meV left. The size correction (after Kumagai and Oba) uses a static permittivity of 7.0 to 9.1 by axis. Of two sites it is on the one that is lowest at a charge of +1, by 0.08 eV in PBEsol. Its other charges were started only there, and on another site its levels may differ.", "The remaining notes are on the crystal's structure and ground state.", "In our tests on compounds of Rh, Ir, Pd, Pt or Au with oxygen or a halogen, the gap in r²SCAN was typically 30 to 50% narrower than HSE06's, which may itself be too wide."], "caution": "Some of these results are doubtful; see the notes after them.", "values": {"host_band_gap_eV": 3.54, "stable_charges": [1, 0, -1], "transition_levels": [{"charges": "+1/0", "above_valence_band_eV": 2.31, "below_conduction_band_eV": 1.23, "kind": "electron localised at the defect"}, {"charges": "0/-1", "above_valence_band_eV": null, "below_conduction_band_eV": null}], "formation_energy_with_fermi_level_at_valence_band_top_eV": {"+1": -1.34, "0": 0.97, "-1": 3.83}, "formation_energy_with_fermi_level_in_mid_gap_eV": 0.43, "growth_for_these_energies": {"chemical_potentials_from_elements_at_0_K_eV": {"Zn": -3.94, "Li": -4.15}, "in_equilibrium_with": ["solid PtO₂ from the Materials Project", "solid LiIO₃ from the Materials Project", "solid Zn(IO₃)₂ from the Materials Project"]}, "unpaired_electrons": {"+1": 0, "0": 1, "-1": 0}, "capture_of_a_carrier": {"charge_before": 0, "captures": "hole", "zero_phonon_line_eV": 2.31, "relaxation_energy_eV": 1.03, "mean_phonon_energy_meV": 57, "huang_rhys_factor": 18.2, "classical_barrier_to_nonradiative_capture_eV": 0.4, "emission_peak_if_radiative_eV": 1.28, "emission_width_at_300_K_eV": 0.64}}, "structure": {"cell": {"a": 9.285, "c": 5.289}, "sites": [["Li", "1a", 0, 0, 0], ["Li", "1b", "1/3", "2/3", 0.4549], ["Pt", "1c", "2/3", "1/3", 0.553], ["I", "3d", 0.0072, 0.3612, 0.9132], ["I", "3d", 0.3048, 0.3024, 0.4236], ["O", "3d", 0.057, 0.2149, 0.7768], ["O", "3d", 0.1135, 0.5337, 0.6994], ["O", "3d", 0.1717, 0.7229, 0.2343], ["O", "3d", 0.2189, 0.1233, 0.2195], ["O", "3d", 0.463, 0.2088, 0.7655], ["O", "3d", 0.5294, 0.3875, 0.3231]], "relaxed_in": "r²SCAN", "starting_structure": "a guess, made by putting other elements into another crystal's structure, and relaxing or resizing it with learned potentials"}, "ground_state": {"method": "r²SCAN", "program": "our DFT code", "energy_above_hull_meV_per_atom": 0, "magnetic_order": "none"}, "notes_on_the_results": {"notes": ["Aligned by the mean electrostatic potential, HSE06's valence-band top lies 0.78 eV below r²SCAN's, and its conduction-band bottom 0.40 eV above r²SCAN's, whose gap is 2.35 eV with the supercell's settings. These values leave out spin–orbit coupling, which narrows the ground state's gap by 0.04 eV. Unless it is said below, a deep level stays put while those edges move, so its depth changes by that edge's shift.", "At the level (+1/0) the electron is localised on a single Pt (one with 6 O neighbours). Its energy is taken from the orbital that it fills, in the distorted cell with that orbital empty, since r²SCAN would spread it out, and moves with the conduction-band bottom from r²SCAN to HSE06. The level (0/−1) isn't settled, since if the localised electron comes out too deep, it comes out too near the conduction band. The crossing (+1/−1) doesn't depend on that, and lies 2.58 eV above the valence-band top.", "At a charge of +1, it has 6 O at 2.09 Å, where Li had 6 O at 2.11 to 2.14 Å. At a charge of −1, it has 6 O at 2.05 to 2.11 Å, where Li had 6 O at 2.11 to 2.14 Å, and one O atom has moved 1.4 Å off its site. At a charge of 0 the defect has the localised electron. 54% of its orbital is on one Pt, with 24% in all on two O nearby. The Pt's 6 bonds to O, of 2.00 Å, lengthen by between 0.02 and 0.25 Å.", "By these energies the crystal can't form from I₂ and O₂ at 1000 K and 1 bar (−1.06 eV for I and −1.10 eV for O), so the growth that needs the least of those gases is taken, whether or not it is the best.", "At a charge of 0 the defect can capture a hole from the valence-band top, which frees 2.31 eV. The atoms then move, by 3.5 amu^½ Å in mass-weighted distance, and give 1.03 eV to phonons, so the emission peaks at 1.28 eV. Of that relaxation, 0.20 eV is the correction for the cell's size, mostly for the ions' polarisation beyond it. The motion and its forces are only those within the cell. By the forces that set off that motion, the phonons' mean energy is 57 meV, and so the Huang–Rhys factor is 18. That makes the band 0.57 eV wide at half its height in the cold, and 0.64 eV at 300 K. The two states' parabolas cross 0.40 eV up, which is the classical barrier to capture without light. Any error in HSE06's gap passes into these energies. Stiff modes rule the phonons' mean energy, so the Huang–Rhys factor is a lower bound. The hole is taken from its band's edge, though by this method it first traps itself in this crystal, by perhaps 0.27 eV, which would lower the zero-phonon line by as much. In our tests in GaN, this method's emission peaks were 0.15 to 0.9 eV too low.", "At a charge of −1 the extra electrons spread widely from each of the search's usual starting structures that settled in PBEsol, whose conduction band lies too low. So four distorted starting structures were relaxed again at a k-point where that band lies 0.10 eV higher. The lowest structure that kept those electrons localised was relaxed in r²SCAN at the usual k-point, and kept them there too.", "By this method an electron also traps itself in the perfect crystal, by 0.83 eV, so no more than the rest of its depth binds it to the defect.", "These numbers aren't settled, and are only for information. Counted from the valence-band top, the runs put the level (0/−1) at 2.85 eV.", "With the Fermi level less than 1.34 eV above the valence-band top its energy is below zero, so it would form until it had pushed the Fermi level back.", "The charge 0 is stable by only 0.27 eV, which is within this method's error, so it may not be stable at all. Only the nearest neighbours are listed, so longer bonds may be left out. In such a compound of Pt, HSE06's gap may be too wide as well as too narrow, and the levels' depths err with it. The edges' error also passes into the formation energies of charged states, and of those with a shallow or localised carrier."], "on_the_method": {"known_error": "Twenty donors' levels were 0.15 eV from measured ones on average, but the seven deeper than 0.1 eV were 0.4 off and the worst 1.4; formation energies were 0.5 eV off for Schottky and Frenkel pairs, nearly all in halides, and a like calculation of neutral oxygen vacancies was 0.8 eV off."}}, "run_times": {"this_property": ["Our DFT code, r²SCAN single point (27 atoms, 36 k-points): 47 s on 4 vCPUs (Intel Xeon).", "Our DFT code, HSE06 single point with band energies (27 atoms, 36 k-points, bands at 4 k-points): 3.2 min on 16 vCPUs (AMD EPYC).", "Our DFT code, r²SCAN single point with band energies (27 atoms, 48 k-points, bands at 4 k-points): 47 s on 4 vCPUs (Intel Xeon).", "Our DFT code, r²SCAN DFPT Γ-point phonons, permittivity and Born charges with their ground state (27 atoms, 36 k-points, further k-points of its own for the field's response): 3.4 min on 16 vCPUs (Intel Xeon).", "pydefect, finite-size charge corrections, 19 runs: 2 to 3 s each on 4 vCPUs (Intel Xeon), summing to 40 s.", "Its runs, timed or not, include those on the perfect crystal, and any on an element, but not those behind its hull of competing phases."]}}